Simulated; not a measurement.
{"material": "ZnS₀.₆₈₇₅Te₀.₃₁₂₅/Ge₀.₉₀₆₂₅Sn₀.₀₉₃₇₅ on Ge(110)", "family": "junctions between semiconductors of different families", "design": {"substrate": "Ge", "face": "110", "first": "ZnS0.6875Te0.3125", "second": "Ge0.90625Sn0.09375"}, "junction": "ZnS₀.₆₈₇₅Te₀.₃₁₂₅/Ge₀.₉₀₆₂₅Sn₀.₀₉₃₇₅ on Ge(110)", "substrate": "Ge", "face": "110", "method": "VASP. Each layer is strained to the substrate's lattice and relaxed in r²SCAN+rVV10. Its band edges are HSE06's, plus the shift that spin–orbit coupling gives the valence edge in r²SCAN. A superlattice of the two, relaxed in r²SCAN, lines them up. An alloy's conduction edge is the centre of its lowest unfolded valley. Its valence edge comes from the centre of its cell's three top levels, split again by the standard three-band formula, with its parents' calculated splitting under this strain and the cell's own strength of spin–orbit coupling.", "check_against_measurements": {"summary": "Against 14 measured junctions between families, the barrier for holes missed by 0.38 eV on average and by up to 0.75. Ten have germanium or its tin alloy as one side, six of them from one laboratory, and all ten steps came out too large in size. Only two join a III–V to a II–VI, and both came out about 0.2 eV too small. The other two, with silicon and copper chloride, came out 0.6 eV too small, and silicon-rich layers were left out of these rules after that was seen. Ten were measured on (001), where the offset depends on the interface's make-up, and all were calculated on (110). Barriers for electrons missed by 0.34 on average, their changes were no better than predicting none, and the gaps weren't scored.", "properties": {"barrier for holes": {"bar": "missed, with values 0.38 eV off on average against a bar of 0.34, though its error in a change is 0.17 where predicting no change has 0.49", "least_change_taken_as_resolved": "0.65 eV"}}, "failed": {"barrier for electrons": "an error in a change of 0.34 eV, against a bar of 0.17 and 0.33 for predicting no change"}}, "limits": "The atoms are at rest and the interfaces abrupt. Each layer is taken as coherent and uniform, whether or not it could be grown so. This method's gaps are mostly too small, by up to about 0.3 eV in cubic III–V compounds, 0.5 in cubic II–VI ones and 0.9 in ZnO, so it can close a narrow gap that is really open. Real interfaces between families mix and dope each other, which is left out. Against the centre of the top levels in cells of 256 atoms, in r²SCAN without spin–orbit coupling, an alloy's valence edge was mostly within 0.04 eV, but up to 0.12 too low in alloys of very unlike anions, whose highest, partly localised level lay up to 0.18 above it. The small cell also mixes the valleys, so the conduction edge can lie 0.3 eV above the cell's lowest level, and is then uncertain by about 0.1.", "definition": "A barrier is the step in energy that a carrier meets in passing from the first layer into the second, as the mean of the superlattice's two interfaces. For electrons it is the second layer's conduction edge less the first's, and for holes the first layer's valence edge less the second's.", "barriers_eV": {"HSE06": {"electrons": -0.21, "holes": -1.399}, "HSE06 with spin–orbit coupling": {"electrons": -0.21, "holes": -1.381}}, "alignment_as_calculated": "of type I, with both carriers in the second layer, though its smaller barrier is near enough to zero for the method's error to change the type", "first_layer": {"material": "ZnS0.6875Te0.3125", "cell": "one special quasirandom structure of 32 atoms", "unstrained_a_by_Vegards_law_A": 5.595, "mean_strain_in_plane_percent": 0.98, "strain_along_growth_axis_percent": -0.52, "mean_tensile_stress_in_plane_GPa": 1.4, "mean_bond_lengths_A": {"Zn–S": 2.37, "Zn–Te": 2.593}, "band_gap_eV": {"HSE06": 2.078, "HSE06 with spin–orbit coupling": 1.955}, "HSE06_valleys_above_conduction_edge_eV": {"Γ": [0.0], "L": [1.08, 1.08, 1.19, 1.2], "X": [1.21, 1.22, 1.21], "Δ": [1.33, 1.33, 1.32]}, "splitting_of_top_two_valence_bands_from_its_parents_under_this_strain_eV": 0.069, "small_cells_own_highest_level_above_the_valence_edge_eV": 0.155, "structure_before_relaxing": {"cell_A": [[7.99, 0.0, 0.0], [0.0, 11.3, 0.0], [0.0, 0.0, 7.866]], "symbols": ["Zn", "S", "Zn", "S", "Zn", "Te", "Zn", "S", "Zn", "S", "Zn", "S", "Zn", "S", "Zn", "Te", "Zn", "S", "Zn", "S", "Zn", "S", "Zn", "S", "Zn", "S", "Zn", "Te", "Zn", "Te", "Zn", "Te"], "positions_A": [[0.0, 0.0, 0.983], [0.0, 1.412, 2.95], [1.998, 2.825, 2.95], [1.998, 4.238, 0.983], [0.0, 0.0, 4.916], [0.0, 1.412, 6.883], [1.998, 2.825, 6.883], [1.998, 4.238, 4.916], [0.0, 5.65, 0.983], [0.0, 7.062, 2.95], [1.998, 8.475, 2.95], [1.998, 9.888, 0.983], [0.0, 5.65, 4.916], [0.0, 7.062, 6.883], [1.998, 8.475, 6.883], [1.998, 9.888, 4.916], [3.995, 0.0, 0.983], [3.995, 1.412, 2.95], [5.993, 2.825, 2.95], [5.993, 4.238, 0.983], [3.995, 0.0, 4.916], [3.995, 1.412, 6.883], [5.993, 2.825, 6.883], [5.993, 4.238, 4.916], [3.995, 5.65, 0.983], [3.995, 7.062, 2.95], [5.993, 8.475, 2.95], [5.993, 9.888, 0.983], [3.995, 5.65, 4.916], [3.995, 7.062, 6.883], [5.993, 8.475, 6.883], [5.993, 9.888, 4.916]]}, "structure_after_relaxing": {"cell_A": [[7.99, 0.0, 0.0], [0.0, 11.3, 0.0], [0.0, 0.0, 7.872]], "symbols": ["Zn", "S", "Zn", "S", "Zn", "Te", "Zn", "S", "Zn", "S", "Zn", "S", "Zn", "S", "Zn", "Te", "Zn", "S", "Zn", "S", "Zn", "S", "Zn", "S", "Zn", "S", "Zn", "Te", "Zn", "Te", "Zn", "Te"], "positions_A": [[0.147, 0.015, 1.149], [0.018, 1.575, 2.894], [1.983, 2.872, 2.947], [1.997, 4.245, 1.034], [-0.013, 0.177, 4.717], [0.013, 1.537, 6.908], [2.125, 3.032, 6.887], [1.991, 4.241, 4.866], [0.007, 5.56, 1.006], [0.024, 6.932, 2.934], [2.013, 8.299, 2.829], [2.008, 9.892, 1.052], [0.023, 5.59, 4.906], [0.059, 6.908, 6.916], [1.851, 8.472, 7.05], [1.997, 9.896, 4.885], [3.858, 0.14, 0.998], [3.969, 1.556, 2.931], [5.999, 2.846, 2.929], [5.999, 4.244, 1.033], [3.976, 0.288, 4.936], [3.966, 1.573, 6.927], [5.853, 2.996, 6.902], [5.994, 4.242, 4.868], [4.001, 5.466, 1.128], [3.96, 6.925, 2.925], [5.967, 8.145, 2.943], [5.983, 9.89, 1.031], [3.974, 5.492, 4.76], [3.979, 6.957, 6.898], [6.193, 8.305, 6.888], [5.969, 9.891, 4.87]]}}, "second_layer": {"material": "Ge0.90625Sn0.09375", "cell": "one special quasirandom structure of 32 atoms", "unstrained_a_by_Vegards_law_A": 5.733, "mean_strain_in_plane_percent": -1.45, "strain_along_growth_axis_percent": 0.89, "mean_tensile_stress_in_plane_GPa": -2.6, "mean_bond_lengths_A": {"Ge–Ge": 2.444, "Ge–Sn": 2.567, "Sn–Sn": 2.69}, "band_gap_eV": {"HSE06": 0.47, "HSE06 with spin–orbit coupling": 0.364}, "HSE06_valleys_above_conduction_edge_eV": {"L": [0.26, 0.24, 0.0, 0.0], "Γ": [0.1], "Δ": [0.43, 0.42, 0.24], "X": [0.59, 0.55, 0.3]}, "splitting_of_top_two_valence_bands_from_its_parents_under_this_strain_eV": 0.105, "small_cells_own_highest_level_above_the_valence_edge_eV": 0.015, "structure_before_relaxing": {"cell_A": [[7.99, 0.0, 0.0], [0.0, 11.3, 0.0], [0.0, 0.0, 8.179]], "symbols": ["Ge", "Ge", "Ge", "Ge", "Ge", "Ge", "Ge", "Ge", "Ge", "Ge", "Ge", "Ge", "Ge", "Ge", "Sn", "Ge", "Ge", "Ge", "Ge", "Ge", "Ge", "Ge", "Ge", "Ge", "Ge", "Ge", "Ge", "Ge", "Ge", "Sn", "Ge", "Sn"], "positions_A": [[0.0, 0.0, 1.022], [0.0, 1.412, 3.067], [1.998, 2.825, 3.067], [1.998, 4.238, 1.022], [0.0, 0.0, 5.112], [0.0, 1.412, 7.157], [1.998, 2.825, 7.157], [1.998, 4.238, 5.112], [0.0, 5.65, 1.022], [0.0, 7.062, 3.067], [1.998, 8.475, 3.067], [1.998, 9.888, 1.022], [0.0, 5.65, 5.112], [0.0, 7.062, 7.157], [1.998, 8.475, 7.157], [1.998, 9.888, 5.112], [3.995, 0.0, 1.022], [3.995, 1.412, 3.067], [5.993, 2.825, 3.067], [5.993, 4.238, 1.022], [3.995, 0.0, 5.112], [3.995, 1.412, 7.157], [5.993, 2.825, 7.157], [5.993, 4.238, 5.112], [3.995, 5.65, 1.022], [3.995, 7.062, 3.067], [5.993, 8.475, 3.067], [5.993, 9.888, 1.022], [3.995, 5.65, 5.112], [3.995, 7.062, 7.157], [5.993, 8.475, 7.157], [5.993, 9.888, 5.112]]}, "structure_after_relaxing": {"cell_A": [[7.99, 0.0, 0.0], [0.0, 11.3, 0.0], [0.0, 0.0, 8.18]], "symbols": ["Ge", "Ge", "Ge", "Ge", "Ge", "Ge", "Ge", "Ge", "Ge", "Ge", "Ge", "Ge", "Ge", "Ge", "Sn", "Ge", "Ge", "Ge", "Ge", "Ge", "Ge", "Ge", "Ge", "Ge", "Ge", "Ge", "Ge", "Ge", "Ge", "Sn", "Ge", "Sn"], "positions_A": [[-0.011, 0.052, 1.056], [-0.003, 1.447, 3.054], [1.979, 2.831, 3.053], [1.979, 4.2, 1.04], [0.062, 0.13, 5.084], [0.015, 1.431, 7.173], [1.997, 2.856, 7.173], [1.98, 4.207, 5.094], [0.001, 5.613, 1.039], [0.013, 7.032, 3.051], [1.994, 8.491, 3.062], [1.988, 9.978, 1.124], [-0.017, 5.637, 5.098], [-0.053, 6.958, 7.177], [1.92, 8.58, 7.149], [1.984, 9.989, 4.999], [4.013, 0.032, 1.042], [3.997, 1.452, 3.054], [6.009, 2.815, 3.067], [6.007, 4.185, 1.054], [3.931, 0.109, 5.095], [3.978, 1.428, 7.172], [5.991, 2.833, 7.157], [6.006, 4.185, 5.08], [3.988, 5.536, 1.125], [3.977, 7.027, 3.045], [5.991, 8.402, 2.983], [6.012, 9.895, 1.048], [4.006, 5.562, 5.003], [4.058, 6.947, 7.169], [6.083, 8.476, 7.259], [6.006, 9.884, 5.104]]}}, "superlattice_before_relaxing": {"cell_A": [[7.99, 0.0, 0.0], [0.0, 11.3, 0.0], [0.0, 0.0, 32.104]], "symbols": ["Zn", "S", "Zn", "S", "Zn", "Te", "Zn", "S", "Zn", "S", "Zn", "S", "Zn", "S", "Zn", "Te", "Zn", "S", "Zn", "S", "Zn", "S", "Zn", "S", "Zn", "S", "Zn", "Te", "Zn", "Te", "Zn", "Te", "Zn", "S", "Zn", "S", "Zn", "Te", "Zn", "S", "Zn", "S", "Zn", "S", "Zn", "S", "Zn", "Te", "Zn", "S", "Zn", "S", "Zn", "S", "Zn", "S", "Zn", "S", "Zn", "Te", "Zn", "Te", "Zn", "Te", "Ge", "Ge", "Ge", "Ge", "Ge", "Ge", "Ge", "Ge", "Ge", "Ge", "Ge", "Ge", "Ge", "Ge", "Sn", "Ge", "Ge", "Ge", "Ge", "Ge", "Ge", "Ge", "Ge", "Ge", "Ge", "Ge", "Ge", "Ge", "Ge", "Sn", "Ge", "Sn", "Ge", "Ge", "Ge", "Ge", "Ge", "Ge", "Ge", "Ge", "Ge", "Ge", "Ge", "Ge", "Ge", "Ge", "Sn", "Ge", "Ge", "Ge", "Ge", "Ge", "Ge", "Ge", "Ge", "Ge", "Ge", "Ge", "Ge", "Ge", "Ge", "Sn", "Ge", "Sn"], "positions_A": [[0.147, 0.015, 1.149], [0.018, 1.575, 2.894], [1.983, 2.872, 2.947], [1.997, 4.245, 1.034], [7.977, 0.177, 4.717], [0.013, 1.537, 6.908], [2.125, 3.032, 6.887], [1.991, 4.241, 4.866], [0.007, 5.56, 1.006], [0.024, 6.932, 2.934], [2.013, 8.299, 2.829], [2.008, 9.892, 1.052], [0.023, 5.59, 4.906], [0.059, 6.908, 6.916], [1.851, 8.472, 7.05], [1.997, 9.896, 4.885], [3.858, 0.14, 0.998], [3.969, 1.556, 2.931], [5.999, 2.846, 2.929], [5.999, 4.244, 1.033], [3.976, 0.288, 4.936], [3.966, 1.573, 6.927], [5.853, 2.996, 6.902], [5.994, 4.242, 4.868], [4.001, 5.466, 1.128], [3.96, 6.925, 2.925], [5.967, 8.145, 2.943], [5.983, 9.89, 1.031], [3.974, 5.492, 4.76], [3.979, 6.957, 6.898], [6.193, 8.305, 6.888], [5.969, 9.891, 4.87], [0.147, 0.015, 9.021], [0.018, 1.575, 10.766], [1.983, 2.872, 10.819], [1.997, 4.245, 8.906], [7.977, 0.177, 12.589], [0.013, 1.537, 14.78], [2.125, 3.032, 14.759], [1.991, 4.241, 12.737], [0.007, 5.56, 8.878], [0.024, 6.932, 10.805], [2.013, 8.299, 10.701], [2.008, 9.892, 8.924], [0.023, 5.59, 12.778], [0.059, 6.908, 14.788], [1.851, 8.472, 14.922], [1.997, 9.896, 12.756], [3.858, 0.14, 8.87], [3.969, 1.556, 10.803], [5.999, 2.846, 10.801], [5.999, 4.244, 8.905], [3.976, 0.288, 12.807], [3.966, 1.573, 14.798], [5.853, 2.996, 14.773], [5.994, 4.242, 12.739], [4.001, 5.466, 8.999], [3.96, 6.925, 10.797], [5.967, 8.145, 10.815], [5.983, 9.89, 8.903], [3.974, 5.492, 12.631], [3.979, 6.957, 14.77], [6.193, 8.305, 14.76], [5.969, 9.891, 12.742], [7.979, 0.052, 16.8], [7.987, 1.447, 18.798], [1.979, 2.831, 18.796], [1.979, 4.2, 16.784], [0.062, 0.13, 20.827], [0.015, 1.431, 22.916], [1.997, 2.856, 22.916], [1.98, 4.207, 20.838], [0.001, 5.613, 16.783], [0.013, 7.032, 18.794], [1.994, 8.491, 18.805], [1.988, 9.978, 16.868], [7.973, 5.637, 20.841], [7.937, 6.958, 22.92], [1.92, 8.58, 22.892], [1.984, 9.989, 20.742], [4.013, 0.032, 16.785], [3.997, 1.452, 18.797], [6.009, 2.815, 18.81], [6.007, 4.185, 16.797], [3.931, 0.109, 20.839], [3.978, 1.428, 22.916], [5.991, 2.833, 22.901], [6.006, 4.185, 20.823], [3.988, 5.536, 16.868], [3.977, 7.027, 18.789], [5.991, 8.402, 18.726], [6.012, 9.895, 16.791], [4.006, 5.562, 20.746], [4.058, 6.947, 22.912], [6.083, 8.476, 23.003], [6.006, 9.884, 20.848], [7.979, 0.052, 24.98], [7.987, 1.447, 26.978], [1.979, 2.831, 26.976], [1.979, 4.2, 24.964], [0.062, 0.13, 29.007], [0.015, 1.431, 31.096], [1.997, 2.856, 31.096], [1.98, 4.207, 29.018], [0.001, 5.613, 24.963], [0.013, 7.032, 26.974], [1.994, 8.491, 26.985], [1.988, 9.978, 25.048], [7.973, 5.637, 29.022], [7.937, 6.958, 31.1], [1.92, 8.58, 31.073], [1.984, 9.989, 28.923], [4.013, 0.032, 24.965], [3.997, 1.452, 26.978], [6.009, 2.815, 26.99], [6.007, 4.185, 24.977], [3.931, 0.109, 29.019], [3.978, 1.428, 31.096], [5.991, 2.833, 31.081], [6.006, 4.185, 29.003], [3.988, 5.536, 25.048], [3.977, 7.027, 26.969], [5.991, 8.402, 26.906], [6.012, 9.895, 24.971], [4.006, 5.562, 28.926], [4.058, 6.947, 31.093], [6.083, 8.476, 31.183], [6.006, 9.884, 29.028]]}, "superlattice_after_relaxing": {"cell_A": [[7.99, 0.0, 0.0], [0.0, 11.3, 0.0], [0.0, 0.0, 32.104]], "symbols": ["Zn", "S", "Zn", "S", "Zn", "Te", "Zn", "S", "Zn", "S", "Zn", "S", "Zn", "S", "Zn", "Te", "Zn", "S", "Zn", "S", "Zn", "S", "Zn", "S", "Zn", "S", "Zn", "Te", "Zn", "Te", "Zn", "Te", "Zn", "S", "Zn", "S", "Zn", "Te", "Zn", "S", "Zn", "S", "Zn", "S", "Zn", "S", "Zn", "Te", "Zn", "S", "Zn", "S", "Zn", "S", "Zn", "S", "Zn", "S", "Zn", "Te", "Zn", "Te", "Zn", "Te", "Ge", "Ge", "Ge", "Ge", "Ge", "Ge", "Ge", "Ge", "Ge", "Ge", "Ge", "Ge", "Ge", "Ge", "Sn", "Ge", "Ge", "Ge", "Ge", "Ge", "Ge", "Ge", "Ge", "Ge", "Ge", "Ge", "Ge", "Ge", "Ge", "Sn", "Ge", "Sn", "Ge", "Ge", "Ge", "Ge", "Ge", "Ge", "Ge", "Ge", "Ge", "Ge", "Ge", "Ge", "Ge", "Ge", "Sn", "Ge", "Ge", "Ge", "Ge", "Ge", "Ge", "Ge", "Ge", "Ge", "Ge", "Ge", "Ge", "Ge", "Ge", "Sn", "Ge", "Sn"], "positions_A": [[0.149, 0.063, 0.988], [0.014, 1.428, 2.907], [1.984, 2.7, 2.962], [1.974, 4.077, 1.021], [7.979, 0.01, 4.71], [0.01, 1.373, 6.902], [2.12, 2.866, 6.881], [1.995, 4.089, 4.867], [-0.001, 5.47, 0.979], [0.029, 6.751, 2.983], [2.009, 8.113, 2.843], [1.99, 9.857, 1.175], [0.025, 5.428, 4.939], [0.053, 6.765, 6.924], [1.847, 8.32, 7.03], [2.003, 9.739, 4.876], [3.855, 0.071, 1.055], [3.982, 1.423, 3.02], [6.005, 2.681, 2.967], [6.029, 4.038, 1.027], [3.979, 0.131, 4.974], [3.967, 1.42, 6.944], [5.856, 2.837, 6.897], [5.995, 4.098, 4.878], [4.013, 5.317, 1.056], [3.964, 6.737, 2.923], [5.98, 7.95, 2.921], [6.009, 9.795, 1.065], [3.976, 5.346, 4.782], [3.978, 6.814, 6.908], [6.191, 8.164, 6.869], [5.965, 9.731, 4.831], [0.145, -0.133, 9.026], [0.012, 1.427, 10.773], [1.983, 2.722, 10.794], [1.992, 4.094, 8.887], [7.963, 0.008, 12.584], [-0.018, 1.44, 14.766], [2.161, 2.913, 14.768], [1.987, 4.081, 12.709], [0.002, 5.407, 8.868], [0.022, 6.773, 10.795], [2.008, 8.141, 10.658], [2.003, 9.742, 8.893], [0.007, 5.416, 12.754], [-0.002, 6.845, 14.739], [1.8, 8.384, 14.896], [1.988, 9.744, 12.684], [3.855, -0.019, 8.861], [3.963, 1.404, 10.78], [5.987, 2.692, 10.759], [5.994, 4.097, 8.88], [3.977, 0.104, 12.754], [3.993, 1.39, 14.744], [5.808, 2.947, 14.764], [5.986, 4.085, 12.674], [3.995, 5.318, 9.001], [3.955, 6.77, 10.809], [5.968, 7.989, 10.809], [5.983, 9.736, 8.895], [3.975, 5.328, 12.645], [3.996, 6.942, 14.724], [6.194, 8.381, 14.935], [5.966, 9.729, 12.737], [7.991, 0.003, 16.992], [7.997, 1.609, 18.82], [1.978, 3.009, 18.787], [2.021, 4.292, 16.722], [0.057, 0.32, 20.865], [0.019, 1.615, 22.941], [2.001, 3.034, 22.93], [1.978, 4.358, 20.842], [0.01, 5.672, 16.833], [0.013, 7.225, 18.773], [1.997, 8.691, 18.839], [1.975, 9.913, 16.723], [7.971, 5.79, 20.809], [7.946, 7.115, 22.896], [1.929, 8.743, 22.913], [1.975, 10.178, 20.776], [3.986, 0.044, 16.795], [3.985, 1.607, 18.745], [6.009, 2.981, 18.775], [5.957, 4.319, 16.737], [3.936, 0.28, 20.818], [3.98, 1.604, 22.901], [5.993, 3.009, 22.926], [6.009, 4.319, 20.821], [3.971, 5.679, 17.01], [3.97, 7.242, 18.852], [5.981, 8.597, 18.77], [6.008, 9.923, 16.734], [4.01, 5.701, 20.745], [4.062, 7.099, 22.903], [6.088, 8.628, 23.012], [6.014, 10.06, 20.885], [7.982, 0.216, 24.976], [7.987, 1.605, 26.97], [1.986, 2.976, 26.981], [1.985, 4.368, 24.981], [0.065, 0.318, 29.01], [0.055, 1.496, 31.152], [2.001, 2.951, 31.006], [1.991, 4.399, 28.989], [0.009, 5.786, 24.954], [0.014, 7.208, 26.963], [2.0, 8.663, 27.024], [1.994, 10.145, 25.075], [7.997, 5.825, 29.011], [7.977, 6.963, 31.183], [1.948, 8.629, 31.053], [1.989, 10.175, 28.973], [4.019, 0.2, 24.951], [4.011, 1.61, 26.974], [6.016, 2.989, 27.025], [6.009, 4.363, 25.005], [3.935, 0.302, 29.041], [3.95, 1.499, 31.191], [5.998, 2.859, 31.036], [6.009, 4.381, 29.042], [3.989, 5.712, 25.051], [3.988, 7.21, 26.96], [5.997, 8.587, 26.89], [6.016, 10.063, 24.959], [3.999, 5.762, 28.915], [4.04, 6.912, 31.211], [6.082, 8.404, 30.966], [6.008, 10.065, 29.007]]}, "run_times": ["r²SCAN+rVV10 relaxation of a strained layer in VASP, 2 runs (32 atoms): 1,775 to 2,849 s each on 16 vCPUs (AMD EPYC).", "r²SCAN and HSE06 levels of a strained layer in VASP, 2 runs (32 atoms): 1,948 to 3,735 s each on 16 vCPUs (AMD EPYC).", "r²SCAN levels of a strained layer, without and with spin–orbit coupling, in VASP, 2 runs (32 atoms): 786 to 1,237 s each on 16 vCPUs (AMD EPYC).", "r²SCAN relaxation of the superlattice in VASP (128 atoms): 4,901 s on 60 vCPUs (AMD EPYC)."]}